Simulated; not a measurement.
{"formula": "C17H12Cl4N2O4", "space_group": "P-1", "property": "Bader charges", "method": {"name": "r²SCAN+rVV10, with Bader's analysis of the density", "program": "our DFT code", "known_error": "In our tests on over 100 crystals, our DFT code's and VASP's mean charges of an element differed by 0.01 e in the median, and by about 0.3 e at most, in perchlorates, where our DFT code's match a calculation with all the electrons."}, "notes": ["Sites are numbered by element in the order of the structure's list, and are given only where an element's atoms differ by 0.05 e or more.", "A Bader charge is not an oxidation state: in a salt it's usually smaller, and in an alloy it also counts how the atoms share the space.", "Our own script averages the atoms' charges, and gives any maximum of the density on a bond between two like atoms of a non-metal or metalloid to those atoms.", "The remaining notes are on the crystal's structure and ground state.", "In a crystal of molecules, the gap in r²SCAN+rVV10 was typically 35 to 45% narrower than by G₀W₀ in our tests."], "values": {"mean_charges_e": {"C": 0.28, "H": 0.24, "O": -1.25, "N": -0.86, "Cl": -0.24}, "charges_of_unlike_sites_e": {"C1": 0.07, "C2": 0.04, "C3": 0.06, "C4": 0.05, "C5": 0.46, "C6": 0.03, "C7": 0.0, "C8": 1.78, "C9": 0.02, "C10": 1.75, "C11": 0.46, "C12": 0.01, "C13": 0.05, "C14": -0.02, "C15": 0.03, "C16": 0.06, "C17": 0.02, "H1": 0.58, "H2": 0.08, "H3": 0.16, "H4": 0.56, "H5": 0.11, "H6": 0.1, "H7": 0.1, "H8": 0.07, "H9": 0.11, "H10": 0.2, "H11": 0.1, "H12": 0.66}, "mean_basin_volumes_Å3": {"C": 9.9, "H": 5.1, "O": 17.2, "N": 13.1, "Cl": 29.5}}, "structure": {"cell": {"a": 7.668, "b": 9.573, "c": 13.728, "alpha": 72.8, "beta": 88.54, "gamma": 69.38}, "sites": [["C", "2i", 0.0306, 0.4197, 0.399], ["C", "2i", 0.0369, 0.1568, 0.555], ["C", "2i", 0.1214, 0.7529, 0.5124], ["C", "2i", 0.1289, 0.6193, 0.5913], ["C", "2i", 0.1474, 0.5846, 0.949], ["C", "2i", 0.1898, 0.3332, 0.4662], ["C", "2i", 0.1918, 0.2016, 0.5442], ["C", "2i", 0.2801, 0.9044, 0.1728], ["C", "2i", 0.2878, 0.4837, 0.026], ["C", "2i", 0.2991, 0.5244, 0.6654], ["C", "2i", 0.2989, 0.5703, 0.0894], ["C", "2i", 0.2897, 0.9838, 0.8265], ["C", "2i", 0.3524, 0.1029, 0.2364], ["C", "2i", 0.3497, 0.8688, 0.7779], ["C", "2i", 0.4077, 0.9858, 0.1891], ["C", "2i", 0.4115, 0.0549, 0.8422], ["C", "2i", 0.4711, 0.1754, 0.2542], ["H", "2i", 0.0262, 0.1692, 0.071], ["H", "2i", 0.0368, 0.0547, 0.6157], ["H", "2i", 0.0949, 0.5677, 0.8829], ["H", "2i", 0.1429, 0.8129, 0.0751], ["H", "2i", 0.1499, 0.0189, 0.8514], ["H", "2i", 0.2583, 0.8108, 0.7647], ["H", "2i", 0.3089, 0.37, 0.4579], ["H", "2i", 0.3148, 0.1339, 0.5978], ["H", "2i", 0.3733, 0.3637, 0.0346], ["H", "2i", 0.3906, 0.541, 0.1567], ["H", "2i", 0.4243, 0.2649, 0.2921], ["H", "2i", 0.5138, 0.3314, 0.6979], ["O", "2i", 0.1465, 0.9789, 0.1031], ["O", "2i", 0.3144, 0.766, 0.2261], ["O", "2i", 0.3341, 0.5664, 0.7359], ["O", "2i", 0.4006, 0.396, 0.6451], ["N", "2i", 0.0783, 0.723, 0.9669], ["N", "2i", 0.17, 0.714, 0.0517], ["Cl", "2i", 0.0355, 0.5762, 0.2972], ["Cl", "2i", 0.1264, 0.161, 0.2736], ["Cl", "2i", 0.3165, 0.8069, 0.4981], ["Cl", "2i", 0.3392, 0.1956, 0.9054]], "relaxed_in": "r²SCAN+rVV10", "starting_structure": "a measured one from the Crystallography Open Database"}, "ground_state": {"method": "r²SCAN+rVV10", "program": "our DFT code", "energy_above_hull_meV_per_atom": 285, "magnetic_order": "none"}, "run_times": {"this_property": ["Our DFT code, r²SCAN+rVV10 single point with Bader charges (78 atoms, 60 k-points): 88 s on 16 vCPUs (Intel Xeon)."]}}